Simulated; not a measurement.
{"property": "binding energies and charge levels of a defect pair", "host": "In₀.₅Ga₀.₅As, with In and Ga in alternate (001) planes (the real alloy is mostly random)", "formula": "InGaAs2", "space_group": "P-4m2", "defect": "Si on a site of In next to Sn on a site of In", "symbol": "Si_In–Sn_In", "method": "The defects' values and the gaps are calculated by DFT, and not measured. The main ones are the hybrid HSE06's, with r²SCAN's beside them where those were obtained. The program is the DFT code, a plane-wave PAW code, at 420 eV, with one mean-value k-point in each supercell. In every functional the cell is held at r²SCAN's lattice, and the host's sites and the distances between them are r²SCAN's. At each charge r²SCAN relaxed many starts in the small cell (sites, bonds made or broken, spins and random moves), and the best of those in the main cell. HSE06 then relaxed the best few at the charges that might be stable, with further starts where a carrier might settle on one atom. In the main cell the lowest states' energies add r²SCAN's change from that k-point to a 2×2×2 mesh. Charged cells have Kumagai and Oba's correction (Phys. Rev. B 89, 195205), by our own code, with the static permittivity. Band edges are the perfect crystal's in the same functional, a hybrid's from a coarse mesh plus r²SCAN's change to a fine one, and they aren't shifted to the measured gap. As a check of the size, r²SCAN's lowest structures were relaxed again in the large cell. There is no spin–orbit coupling, dispersion term or vibrational energy. Each run's spin is collinear and fixed. Open shells with no net spin were tried only on dangling bonds in a covalent crystal, or where some moments had turned over by themselves. Holes on separate anions were mostly tried only with parallel spins, so their net spin is undecided.", "known_error": "Against 60 measured levels of pairs, most of them in Si and none a deep one in an oxide, this method's HSE06 missed by 0.09 eV on average and by at most 0.42, so close levels or spins may be in the wrong order, and 14 of the 60 came out metastable or at or beyond a band's edge. Against 18 measured binding energies HSE06 missed by 0.21 eV on average and by at most 0.74, nearly always binding too strongly. Other functionals' values weren't checked against measurements. Levels in wide-gap oxides and nitrides are probably less sure, since they move with the share of exact exchange. The large cell moved about 95% of r²SCAN's levels and bindings by 0.09 eV or less, though it tends to move a layered host's further. Searching 61 defects again, with three times the random moves, found a lower state in HSE06 for 5 of them, by 0.2 to 0.5 eV, and at 7 of 183 stable charges.", "definitions": "The two parts are nearest neighbours of their kinds of site, and an interstitial lies beside its partner or on an atom beside it. A binding energy is the separate parts' energy less the pair's, so it's positive where they attract. At a fixed charge the parts share it in the cheapest way that their counted states allow, which may leave a hole (h⁺) or an electron (e⁻) to the crystal. At a given Fermi level each has its own stable charge, and electrons come and go at that level. A neutral defect is the lowest of its neutral state and its charged ones with their carriers given to the crystal, at the band's edge or self-trapped. Each charge has the lowest sites, shape and spin that were found for it, so a level may join states on unlike sites. Levels are thermodynamic. Stable charges, structures and unlabelled values are HSE06's. A level at or just beyond an edge is of a localised state, and may lie inside the real gap, above all where HSE06's is too narrow. Another functional's values are for the same charges, from its own valence band, and may lie outside its own gap. They're left out where no such state was obtained in it, or its lowest isn't counted. A state isn't counted if a carrier has over 30% of its weight spread on the far half of the atoms, so shallow, hydrogen-like levels are missing, and such a donor or acceptor shows as charged across the gap. Nor is one in which the host breaks down at an extreme charge, by joining its anions with more holes than the parts bring or by further atoms leaving their sites, though most that have a milder charge's shape do count, as do most pairs with v_O at +2. Such states weren't searched in full. A state's energy is its cell's less the perfect cell's, with its electrons exchanged at the valence band's top and no reservoir for its atoms. Its nearest atoms are in Å from its middle. An atom's moment is the spin in its share of the cell, which can be a neighbour's dangling bond's. A small v is a vacancy.", "notes_with_values_in_HSE06_unless_they_name_another_method": [], "band_gap_eV": {"HSE06": 0.63, "r2SCAN": 0.29}, "binding_energies": {"at_fixed_charge": [{"reaction": "Si_In(+1) + Sn_In(+1) → Si_In–Sn_In(+2)", "binding_eV": {"HSE06": -0.26, "r2SCAN": -0.25, "r2SCAN_in_the_large_cell": -0.25}}], "by_fermi_level_in_HSE06": [{"fermi_level": "the valence band's top", "reaction": "Si_In(+1) + Sn_In(+1) → Si_In–Sn_In(+2)", "binding_eV": {"HSE06": -0.26}}, {"fermi_level": "mid-gap", "reaction": "Si_In(+1) + Sn_In(+1) → Si_In–Sn_In(+2)", "binding_eV": {"HSE06": -0.26}}, {"fermi_level": "the conduction band's bottom", "reaction": "Si_In(+1) + Sn_In(+1) → Si_In–Sn_In(+2)", "binding_eV": {"HSE06": -0.26}}], "between_neutral_defects_in_HSE06": {"binding_eV": {"HSE06": -0.26}, "with_their_carriers_in_the_crystal": ["Si_In–Sn_In(+2)", "Si_In(+1)", "Sn_In(+1)"]}, "further_apart_in_r2SCAN": {"charge": 2, "about": "Some pairings beyond nearest neighbours, on the nearest pair's kinds of site, each relaxed once at its spin, with no search. A negative energy means that it's bound more strongly.", "pairings": [{"sites_apart_Å": 5.87, "energy_above_the_nearest_pair_eV": {"r2SCAN": -0.08}}, {"sites_apart_Å": 5.92, "energy_above_the_nearest_pair_eV": {"r2SCAN": -0.07}}]}}, "stable_charges_in_HSE06": [2], "charge_transition_levels": [], "parts_alone": {"Si_In": {"stable_charges_in_HSE06": [1], "charge_transition_levels": []}, "Sn_In": {"stable_charges_in_HSE06": [1], "charge_transition_levels": []}}, "states": [{"method": "HSE06, with r²SCAN's change to the finer mesh in its energy", "charge": 2, "stable_for_fermi_levels_eV": [0.0, 0.63], "net_spin_μB": 0, "structure": "One Si lies on a 4-fold site of In, with 4 As at 2.40 to 2.44 Å. One Sn lies on a 4-fold site of In, with 4 As at 2.60 to 2.66 Å. Those two atoms are 4.12 Å apart.", "energy_eV": {"HSE06": 4539.141}, "of_which_Kumagai_Oba_correction_eV": 0.284, "nearest_atoms": ["Si -2.06 0.00 0.00", "Sn 2.06 0.00 0.00", "As -2.07 -1.93 1.43", "As -2.07 1.93 1.43", "As -3.96 0.00 -1.49", "As -0.13 0.00 -1.49", "As 2.11 -2.09 1.55", "As 2.11 2.09 1.56", "As 4.13 0.00 -1.61"]}], "search": {"charges_tried": [0, 1, 2, 3, 4], "r2SCAN_relaxations_in_the_small_cell": 173, "r2SCAN_relaxations_in_the_main_cell": 12, "HSE06_relaxations": 1}, "host_crystal": {"lattice": "relaxed in r²SCAN", "primitive_cell_Å": ["4.1527 0.0000 0.0000", "0.0000 4.1527 0.0000", "0.0000 0.0000 5.9236"], "atoms_Å": ["In 0.0000 0.0000 0.0000", "Ga 2.0764 2.0764 2.9618", "As 0.0000 2.0764 1.5987", "As 2.0764 0.0000 4.3249"], "static_permittivity_in_r2SCAN_xx_yy_zz": [13.7, 13.7, 13.3], "supercells": {"small": {"atoms": 64, "nearest_image_Å": 11.7}, "main": {"atoms": 216, "nearest_image_Å": 17.6, "matrix": [[3, -3, 0], [3, 3, 0], [0, 0, 3]], "k_point": [0.23, -0.23, -0.25]}, "large": {"atoms": 408, "nearest_image_Å": 24.2}}}, "run_times": ["search of many r²SCAN relaxations, four at a time, in the small cell, 9 runs (64 atoms): 818 to 2,157 s each on 16 vCPUs (AMD EPYC, Intel Xeon).", "r²SCAN relaxation, in the main cell, 15 runs: 7 to 20 s each on one H100.", "HSE06 band edges, in the primitive cell (4 atoms): 13 s on 32 vCPUs (AMD EPYC).", "r²SCAN band edges, in the primitive cell, 2 runs (4 atoms): 5 to 14 s each on 32 vCPUs (AMD EPYC).", "HSE06 relaxation, in the main cell, 2 runs: 20 s each on one H100.", "r²SCAN single point, in the main cell on 2×2×2 k-points, 7 runs: 11 to 13 s each on one H100.", "r²SCAN single point, in the main cell: 5 s on one H100.", "r²SCAN relaxation, in the large cell, 2 runs: 15 to 17 s each on one H100."]}